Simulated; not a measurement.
{"formula": "U3Fe2Si7", "space_group": "Cmmm", "property": "magnetic ground state among collinear orders", "method": {"name": "r²SCAN", "program": "dft", "known_error": "On compounds of Ce, Yb and the actinides in our tests, it told rightly whether a magnet has a net moment or is an antiferromagnet in 29 of 41, and gave moments to 30 of 43 that have no magnetic order."}, "notes": ["The moments are spins alone, and a site's is that within a sphere whose radius is about 0.4 of its atom's shortest bond.", "A label such as U1 counts that element's sites, in the structure's order.", "The values with spin–orbit coupling rest on a further run, with no atom moved and the spins started along c. All the others leave it out.", "A partly filled 5f shell has several states in r²SCAN, and a calculation can end in one that is up to 0.1 eV per atom above the lowest, with another gap and another ranking of the magnetic orders. In our tests, r²SCAN's volumes for metals with moments on uranium ran from 4% too small to 7% too large.", "The moments on uranium are the spins alone, without the orbital moment, which opposes the spin and is usually as large or larger. The real moments on uranium, and their order, may be quite different, and in many such metals they vanish.", "DFT can miss strong correlation in the 5f bands of uranium, so the real states at the Fermi level may be quite different.", "r²SCAN can give a metal moments that are too large, or that the real one lacks, and can choose the wrong order."], "caution": "Some of these results are doubtful; see the notes after them.", "values": {"magnetic_order": "antiferromagnetic", "kind_of_order_is_decided_in_this_method": true, "net_moment_μB_per_formula_unit": 0.0, "site_moments_μB": {"U1": [1.38, -1.38], "U2": [2.16, -2.16], "Fe": [0.16, -0.16]}, "with_spin_orbit": {"sizes_of_spin_moments_μB": {"U": {"from": 0.01, "to": 1.97}, "Fe": 0.01}}, "without_it_on_the_same_k_points": {"sizes_of_spin_moments_μB": {"U": {"from": 1.38, "to": 2.16}, "Fe": 0.16}}, "list_of_orders": [{"order": "the ground state's order (spins opposed in none of the Fe–U1 pairs at 3.14 Å, half of the Fe–U2 pairs at 3.15 Å, all of the U2–U2 pairs at 3.83 Å and all of the Fe–Fe pairs at 6.34 Å)", "energy_meV_per_magnetic_atom": -72}, {"order": "spins opposed in none of the Fe–U1 pairs at 3.14 Å, half of the Fe–U2 pairs at 3.15 Å, all of the U2–U2 pairs at 3.83 Å and none of the Fe–Fe pairs at 6.34 Å", "energy_meV_per_magnetic_atom": -63}, {"order": "spins opposed in none of the Fe–U1 pairs at 3.14 Å, half of the Fe–U2 pairs at 3.15 Å, half of the U2–U2 pairs at 3.83 Å and half of the Fe–Fe pairs at 6.34 Å (0.5 μB on Fe)", "energy_meV_per_magnetic_atom": -30}, {"order": "spins opposed in all of the Fe–U1 pairs at 3.14 Å, half of the Fe–U2 pairs at 3.15 Å, all of the U2–U2 pairs at 3.83 Å and all of the Fe–Fe pairs at 6.34 Å (0.3 μB on Fe)", "energy_meV_per_magnetic_atom": -28}, {"order": "Fe opposed to U (spins opposed in all of the Fe–U1 pairs at 3.14 Å, all of the Fe–U2 pairs at 3.15 Å, none of the U2–U2 pairs at 3.83 Å and none of the Fe–Fe pairs at 6.34 Å) (0.8 μB on Fe)", "energy_meV_per_magnetic_atom": 0}]}, "structure": {"cell": {"a": 3.979, "b": 24.59, "c": 4.034}, "sites": [["U", "2a", 0, 0, 0], ["U", "4j", 0, 0.3164, 0.5], ["Fe", "4i", 0, 0.1268, 0], ["Si", "2c", 0.5, 0, 0.5], ["Si", "4i", 0, 0.2202, 0], ["Si", "4i", 0, 0.4136, 0], ["Si", "4j", 0, 0.0868, 0.5]], "relaxed_in": "r²SCAN", "starting_structure": "a measured one from the Crystallography Open Database"}, "ground_state": {"method": "r²SCAN", "program": "dft", "energy_above_hull_meV_per_atom": 0}, "notes_on_the_results": {"notes": ["By their coarse meshes of k-points, the list's energies can be several meV off.", "Spins are opposed in all of the U2–U2 pairs at 3.82 Å and in none of the U1–U1 pairs at 3.98 Å.", "This is the lowest state found from 35 collinear starts. The list's distances and energies, per U, are from rougher runs with fewer k-points, on the structure relaxed from parallel spins. With the two compared states relaxed and with the full k-points, this state lies 78 meV per U below the state that parallel spins led to. Some spins of a parallel start turned over by themselves, so there is no relaxed parallel state to compare with. The list leaves out further states, from −26 up.", "Spin–orbit coupling takes the ground state's density of states at the Fermi level from 0.40 to 0.68 per eV per atom. So large a change may come from a sharp peak, and is then unreliable."]}}